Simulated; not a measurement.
{"formula": "K2SO4", "space_group": "Pnma", "property": "relaxed structure and ground state", "method": {"name": "HSEsol", "program": "dft", "in_general": "The crystal is relaxed with density functional theory in a plane-wave PAW code, using HSEsol, a hybrid of PBEsol with a quarter of exact exchange at short range, with spin. DFT starts from a learned potential's guess (PET-MAD or PET-OMat) where that lies near the starting structure, and from the starting structure too where the guess goes far. A few collinear magnetic orders are tried wherever a moment survives, and the relaxation keeps the starting symmetry unless such an order lowers it. All this is at 0 K, for perfectly ordered crystals, without zero-point energy, spin–orbit coupling, a Hubbard U or long-range dispersion forces. Here r²SCAN relaxes each crystal first and searches its magnetic orders. HSEsol then relaxes it again on a coarser k-mesh, and its energy is corrected to the usual mesh by the change that r²SCAN shows between the two. In HSE06, where we tested it, that leaves an error of about 2 meV per atom in an insulator, and up to 20 in a metal. Where both functionals give a crystal no moments and a gap of over 0.15 eV, and r²SCAN shows that the coarser mesh displaces its structure, that is corrected in the same way.", "caveats": ["HSEsol keeps HSE06's screening length, which HSE06's authors chose partly by its agreement with 13 solids' measured band gaps, and this crystal may have been among them."]}, "values": {"volume_Å3_per_atom": 15.14, "density_g_per_cm3": 2.73, "formation_energy_eV_per_atom": -2.024, "band_gap_eV": 7.34, "least_direct_gap_eV": 7.34, "magnetic_order": "none"}, "structure": {"cell": {"a": 7.408, "b": 5.716, "c": 10.008}, "sites": [["K", "4c", 0.0099, 0.25, 0.2027], ["K", "4c", 0.3282, 0.25, 0.912], ["S", "4c", 0.2688, 0.25, 0.5795], ["O", "4c", 0.2019, 0.25, 0.4404], ["O", "4c", 0.4666, 0.25, 0.5818], ["O", "8d", 0.2, 0.0395, 0.6477]], "relaxed_in": "HSEsol", "starting_structure": "a measured one from the Crystallography Open Database", "before_relaxation": {"space_group": "Pnma", "cell": {"a": 7.478, "b": 5.77, "c": 10.071}, "sites": [["K", "4c", 0.0109, 0.25, 0.2045], ["K", "4c", 0.326, 0.25, 0.9106], ["S", "4c", 0.267, 0.25, 0.5801], ["O", "4c", 0.2024, 0.25, 0.4415], ["O", "4c", 0.4632, 0.25, 0.5838], ["O", "8d", 0.1983, 0.0412, 0.6478]]}}, "measured": ["Measured at 296 K: a = 7.478 Å, b = 5.770 Å and c = 10.071 Å (Ojima et al., Acta Crystallographica B, 1995; COD 2101318). The relaxed volume is 2.5% smaller. In the measured cell, the relaxed fractional coordinates put every atom within 0.04 Å of its measured place."], "notes_on_the_results": {"notes": ["Relaxed K₂SO₄: space group Pnma, 28 atoms in the primitive cell, 15.14 Å³ per atom, 2.73 g/cm³", "Neighbours: K1 has 9 O at 2.69 to 3.11 Å. K2 has 10 O at 2.68 to 3.14 Å [1 more O at 3.46 Å]. S has 4 O (3 at 1.47 and 1 at 1.48 Å). O1 has 1 S at 1.48 Å and 5 K at 2.69 to 3.14 Å. O2 has 1 S at 1.47 Å and 4 K (1 at 2.68, 1 at 2.87 and 2 at 3.11 Å). O3 has 1 S at 1.47 Å and 5 K at 2.72 to 3.06 Å. The shortest K–S distance is 3.27 Å and K–K 3.74 Å.", "Formation energy: −2.024 eV per atom, from bcc K (space group Im-3m), orthorhombic S₈ (space group Fddd) and O₂ molecules.", "Magnetism: no moments.", "r²SCAN had relaxed the crystal to 15.35 Å³ per atom.", "Band gap (HSEsol): 7.34 eV, direct, at Γ. On this structure r²SCAN's gap is 6.39 eV, and direct."]}, "run_times": {"this_calculation": ["r²SCAN single point, 2 runs (28 atoms): 16 s (8 k-points) and 1.9 min (24 k-points, spin-polarised) on 4 vCPUs (Intel Xeon).", "r²SCAN single point, 2 runs (28 atoms, 90 k-points): 6 to 9 s each on 16 vCPUs.", "r²SCAN relaxation (28 atoms, 24 k-points, 6 steps): 17 s on 16 vCPUs (AMD EPYC).", "HSEsol relaxation (28 atoms, 8 k-points, 5 steps): 1.9 min on 16 vCPUs (AMD EPYC).", "r²SCAN single point with band energies (28 atoms, 24 k-points, bands at 57 k-points): 11 s on 16 vCPUs (AMD EPYC).", "r²SCAN single point with band energies (28 atoms, 24 k-points, bands at 4 k-points): 26 s on 4 vCPUs (Intel Xeon).", "HSEsol single point with band energies (28 atoms, 18 k-points, bands at 1 k-point): 65 s on 16 vCPUs (AMD EPYC).", "Together these used 69 vCPU-minutes."]}}